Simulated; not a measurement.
{"formula": "SrScIn2", "space_group": "P4/mmm", "property": "orbital make-up of the electronic states", "method": {"name": "r²SCAN, with Löwdin's projections of the states", "program": "our DFT code", "known_error": "In our tests on 61 crystals, our DFT code and VASP agreed within 0.05 eV on a centre and 1 point on a share nine times in ten, but another choice of orbitals often changes a share by 10 to 60% of itself, and typically moves a centre by 0.1 eV, or by 0.3 for an early metal's d and 0.7 for a metal's p."}, "notes": ["Our DFT code projects the states on free atoms' orbitals, made orthogonal by Löwdin's method, and our own script averages over energy, so counts and shares are approximate.", "A shell's centre is the mean energy of the middle 80% of its filled states, over all its element's atoms, and its marks are the means around their 10% and 90% points. Its count includes its share of the bonds, so a formally empty shell has one too.", "Energies are from the Fermi level, and states are counted down to −17 eV. A shell may have gaps between its marks, so its centre is a mean and needn't be a level. Weight in a distant band can pull a mark far out, and the centre too.", "Densities of states are of both spins, and are converged to about 5%, except beside narrow peaks and in dips. Those at the Fermi level are averaged over about 0.1 eV, so beside a steep edge they take in its tail.", "The rest of the states lies in shells that aren't named, such as most elements' outer s, or in no orbital, as between the atoms. Most metals' empty p shells aren't projected on, so their neighbours' counts and shares take in part of that weight.", "The empty d shell of Sr is projected on for the shares, and not for the counts.", "The d shells of Sr and Sc are wide enough to take in part of the neighbours' states, so their weight in the filled states and at the Fermi level can be too high.", "These states are calculated without spin–orbit coupling, which would split In 5p."], "structure": {"cell": {"a": 3.766, "c": 7.702}, "sites": [["Sr", "1a", 0, 0, 0], ["Sc", "1b", 0, 0, 0.5], ["In", "2h", 0.5, 0.5, 0.2928]], "relaxed_in": "r²SCAN", "starting_structure": "a calculated one from the Alexandria database"}, "values": {"filled_shells": {"Sc 3d": {"electrons_per_atom": 1.8, "centre_eV": -1.64, "lower_mark_eV": -5.1, "upper_mark_eV": -0.2}, "In 5s": {"electrons_per_atom": 1.4, "centre_eV": -5.58, "lower_mark_eV": -7.4, "upper_mark_eV": -2.4}, "In 5p": {"electrons_per_atom": 2.6, "centre_eV": -2.04, "lower_mark_eV": -5.2, "upper_mark_eV": -0.6}}, "states_at_the_fermi_level_per_eV_per_atom": 0.58, "mean_states_per_eV_per_atom_in_ranges_from_the_fermi_level": {"−1.5 to 0 eV": 0.53, "−0.3 to 0 eV": 0.53, "0 to 0.3 eV": 0.68, "0 to 1.5 eV": 0.98}, "shares_at_the_fermi_level_percent": {"Sc 3d": 40, "In 5p": 32, "Sr 4d": 19, "In 5s": 4, "the rest": 5}, "states_at_the_fermi_level_per_eV_per_atom_of_its_element": {"Sr 4d": 0.45, "Sc 3d": 0.94, "In 5s": 0.052, "In 5p": 0.37}}, "ground_state": {"method": "r²SCAN", "program": "our DFT code", "energy_above_hull_meV_per_atom": 49, "magnetic_order": "none"}, "notes_on_the_results": {"notes": ["Within 1.5 eV of the Fermi level the density of states, per eV and atom and averaged over about 0.1 eV, is highest (1.50) at +0.95 eV. Within 1.5 eV of the Fermi level it is lowest (0.40) at −0.80 eV."]}, "run_times": {"this_property": ["Our DFT code, r²SCAN single point with density of states, 2 runs (4 atoms, 500 k-points, 2,601-point k-mesh for the density of states): 24 to 28 s each on 4 vCPUs.", "Of these, the runs added for the analysis of the shells (methods run: r²SCAN) used 96 vCPU-seconds.", "Of these, the runs added for the analysis of the Fermi level (methods run: r²SCAN) used 1.9 vCPU-minutes.", "A calculation may also rest on runs that weren't added for it."]}}